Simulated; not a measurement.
{"title": "Electromigration barriers: the Pd adatom on PdSi(011)", "crystal": {"formula": "PdSi", "structure": "MnP type", "space group": "Pnma (62)", "r²SCAN conventional cell's edges in Å, and its angles": [5.583, 3.45, 6.13, 90.0, 90.0, 90.0]}, "face": "An ideal cut, bare and relaxed, with no search for a reconstruction or segregation. It has Si outermost. Of this plane's 4 ideal cuts it's the lowest in r²SCAN, at the exact composition. Of the 5 densest lattice planes that were compared, this has the lowest r²SCAN surface energy, as the mean of a cut's two sides. Those cuts are all between whole layers. A face with only part of its top layer wasn't among them, and can be lower.", "method": "Plane-wave PAW DFT, in a periodic slab of 104 atoms, 8.8 Å thick, with its lowest layers held, about 15 Å of vacuum and a dipole correction, at the perfect crystal's lattice at 0 K, with no spin–orbit coupling or zero-point energy. The learned potential PET-MAD proposed the starting structures, and gives none of the values. Structures and vibrations are r²SCAN's, without spin, with 0.25 eV of Gaussian smearing and k-points about 0.24 Å⁻¹ apart. Energies are single points on an interpolated mesh that is twice as fine, extrapolated from 0.15 eV of smearing to none, each with a search for lower electronic and magnetic states at 0.24 Å⁻¹. PBEsol and RPBE take those structures, scaled to their own volumes of the crystal. The smooth cutoff's middle is 390 eV in r²SCAN and 360 eV in the others. The vibrations of form 2, the saddle of hop 1, the saddle of hop 2, the saddle of hop 4 and the saddle of hop 7 were run separately, in 45 minutes on an H100, and aren't among its listed runs.", "lab_check": "This method missed its lab check. The main method differed from 11 measured barriers of a metal's own adatom, on faces of Al, Cu, Ir, Rh and W, by 22% on average (9 too high), and gave no value for 1 more. Our limit for passing is 20%. Vacancies, formation energies and compounds' faces are unchecked.", "our_tests": "In r²SCAN, on pure metals, larger slabs moved 47 defects' easiest barriers on average by 5% of their mean size (0.29 eV at most, and 8 by over 10%), their formation energies by 10% (0.22 eV, and 22), and 39 activation energies by 4% (0.28 eV, and 7). Denser k-points moved barriers and activation energies by under 1% on average, and δD's prefactor by up to twofold. Compounds' faces weren't tested so. A search can miss a lower form or route. ", "about": "As this defect travels it carries 1 Pd atom with it. A migration barrier is the highest saddle of the lowest route found on which the defect advances without end, over the lowest form that has the same atoms, which needn't lie on that route. How much it carries depends on its number too, so the activation energy adds its formation energy, with atoms taken from or given to the bulk. That is an effective energy at 300 °C, with the chemical potentials that the bulk's single defects set at the exact composition. δD is its number per area in equilibrium, with its vibrations' entropy, times its diffusion coefficient and an atom's volume, on a terrace with no steps or thermal expansion. Neither δD nor the activation energy is given where it forms for under 0.15 eV in this slab, since a face with so cheap a defect wouldn't stay as it was cut. Rates are from classical harmonic transition-state theory, with the forms in equilibrium with each other, and are poor for barriers under about 0.15 eV. All methods use r²SCAN's vibrations of all the free atoms, in which any mode under 0.5 THz counts as that, but for a saddle's unstable one. Diffusion is that of a walk on the listed hops. A hop with no prefactor of its own takes that of r²SCAN's limiting one, and a form with no vibrations of its own takes the entropy of r²SCAN's lowest. The walk's count of parallel paths can be threefold off. The temperatures stand for a working chip, an accelerated test and the hottest step in making its wiring, at zero pressure. The current's force isn't calculated here. Lengths are in Å, volumes in Å³, charges in e and moments in μB. Bader charges are rough, and are left out where the program found their basins unstable.", "search": {"about": "The potential tried the extra atom's hops, alone and in exchange with a neighbour. The defect could have at most two further misplaced atoms or empty sites, within about 5 Å, and no deeper than 1.6 Å. It sought no saddle over 7 eV. r²SCAN screened the likely hops by single points, and refined the lowest routes by climbing-image elastic bands.", "on the potential": {"forms": 5, "elastic bands": 40}, "in r²SCAN": {"single points": 13, "relaxations": 3, "elastic bands": 7}}, "supercell": [[11.1664, -7.0347, 0.0], [11.1664, 7.0347, 0.0], [0.0, 0.0, 24.0]], "top layers of the clean face, in r²SCAN": {"Si": {"mean Bader charge": 0.48}, "Pd": {"mean Bader charge": -0.61}}, "forms, with energies over each method's lowest": [{"form": 1, "energy, eV": {"r²SCAN": 0.0, "PBEsol": 0.08, "RPBE": 0.0}, "in r²SCAN": {"parts": [{"part": "Pd adatom", "height over the top": 1.45, "straight beneath": "no atom", "neighbours": {"Si": "2 at 2.30", "Pd": "1 at 2.81, 1 at 2.84"}, "Bader charge": -0.43}], "structure": {"elements, in order": "Si24Pd16Si32Pd33", "positions": [[12.1487, -2.3678, 6.5], [12.9757, -5.8851, 6.5], [15.7673, -0.7496, 7.5688], [14.9403, -4.267, 7.5688], [12.1487, -0.6758, 9.5066], [12.9757, -4.1931, 9.5066], [17.7319, -2.3678, 6.5], [7.3925, 1.1495, 6.5], [10.1841, 6.285, 7.5688], [9.3571, 2.7677, 7.5688], [17.7319, -0.6758, 9.5066], [7.3925, 2.8415, 9.5066], [12.1487, 4.6669, 6.5], [12.9757, 1.1495, 6.5], [4.6009, -0.7496, 7.5688], [14.9403, 2.7677, 7.5688], [12.1487, 6.3589, 9.5066], [12.9757, 2.8415, 9.5066], [6.5655, -2.3678, 6.5], [18.5589, 1.1495, 6.5], [10.1841, -0.7496, 7.5688], [9.3571, -4.267, 7.5688], [6.5655, -0.6758, 9.5066], [7.3925, -4.1931, 9.5066], [13.9415, -2.1566, 8.3606], [11.1829, -5.6739, 8.3606], [11.1499, -2.7862, 8.7149], [2.8081, 0.7311, 8.7149], [8.3583, 4.8781, 8.3606], [5.5997, 1.3607, 8.3606], [16.7331, -2.7862, 8.7149], [8.3913, 0.7311, 8.7149], [13.9415, 4.8781, 8.3606], [11.1829, 1.3607, 8.3606], [11.1499, 4.2485, 8.7149], [13.9745, 0.7311, 8.7149], [8.3583, -2.1566, 8.3606], [16.7661, 1.3607, 8.3606], [5.5667, -2.7862, 8.7149], [19.5577, 0.7311, 8.7149], [4.599, 0.8333, 10.584], [14.9489, -2.6821, 10.5801], [12.156, -6.1299, 12.4553], [12.9577, -2.6192, 12.4855], [4.604, 2.3316, 13.6582], [14.9461, -1.1827, 13.6655], [12.1291, -4.7013, 15.3766], [13.022, -1.1911, 15.3525], [10.1798, 0.8343, 10.5842], [9.3667, 4.3525, 10.5839], [6.5846, 0.8973, 12.4803], [7.3783, 4.4157, 12.4814], [10.1776, 2.3153, 13.6715], [9.3531, 5.8292, 13.6588], [6.5274, 2.3208, 15.3491], [18.5957, -1.1935, 15.3408], [15.7631, 0.8329, 10.5813], [14.9489, 4.3548, 10.5823], [12.1696, 0.8934, 12.4872], [12.9652, 4.402, 12.479], [15.7582, 2.3308, 13.6699], [3.7764, -1.1942, 13.6918], [12.107, 2.322, 15.3394], [12.9947, 5.8386, 15.4004], [10.176, -6.1948, 10.5783], [9.3634, -2.678, 10.5828], [17.7491, 0.8992, 12.4803], [7.3748, -2.6202, 12.4862], [10.1841, -4.7158, 13.6797], [9.3703, -1.1996, 13.6739], [17.6968, 2.3206, 15.3468], [7.4327, -1.1947, 15.3492], [13.9249, -0.5908, 11.3715], [11.1953, -4.0982, 11.3849], [11.1331, -1.2117, 11.7139], [13.9921, -4.7261, 11.6926], [2.747, 0.9257, 14.2396], [11.2304, -2.6186, 14.3287], [11.1429, -6.8481, 14.4765], [13.9563, -3.3013, 14.5424], [19.5088, -0.5887, 11.3706], [5.6171, 2.9303, 11.3754], [16.7148, -1.2089, 11.7024], [8.411, 2.3063, 11.6994], [8.3135, 0.905, 14.2943], [16.814, -2.6022, 14.2931], [5.5974, 0.203, 14.5408], [8.367, 3.7129, 14.5431], [2.7639, -0.5886, 11.3965], [11.1983, 2.9287, 11.3865], [11.1371, 5.8248, 11.6988], [13.9921, 2.3, 11.6942], [13.8961, 0.9215, 14.3028], [11.2423, 4.4174, 14.2942], [11.1771, 0.1941, 14.548], [13.9506, 3.7333, 14.5641], [8.346, -0.5885, 11.381], [16.7788, 2.9282, 11.3788], [5.552, -1.2126, 11.7004], [8.4066, -4.7236, 11.6991], [19.4665, 0.9109, 14.2894], [5.6491, -2.6053, 14.3026], [16.7524, 0.2067, 14.5417], [8.3703, -3.3154, 14.547], [1.5241, 0.6053, 16.7844]]}}}, {"form": 2, "energy, eV": {"r²SCAN": 0.01, "PBEsol": 0.0, "RPBE": 0.1}, "in r²SCAN": {"parts": [{"part": "Pd adatom", "height over the top": 0.77, "straight beneath": "Si, 2.4 down", "neighbours": {"Si": "1 at 2.26, 1 at 2.45", "Pd": "1 at 2.74, 2 at 2.90, 1 at 3.01"}}], "its vibrations' entropy over form 1's, in k": 0.4, "its share of these defects at 300 °C": 0.57}}, {"form": 3, "energy, eV": {"r²SCAN": 0.65, "PBEsol": 0.71, "RPBE": 0.69}, "in r²SCAN": {"parts": [{"part": "Pd on Si's site", "site's depth under the top": 0.0}, {"part": "Si adatom", "height over the top": 0.53, "straight beneath": "Si, 2.5 down", "neighbours": {"Pd": "1 at 2.24, 1 at 2.49, 1 at 2.61, 1 at 2.71, 1 at 2.75", "Si": "1 at 2.46"}}], "the parts' distances from each other, from an antisite's lattice site": [2.1], "other atoms far off any site, with that distance": [["Pd", 0.74]]}}], "hops, with energies likewise": [{"hop": 1, "from form": 1, "to form": 2, "moves": ["Pd goes 3.05 Å"], "saddle, eV": {"r²SCAN": 0.62, "PBEsol": 0.66, "RPBE": 0.59}, "r²SCAN Vineyard prefactor from form 1, THz": 12.0}, {"hop": 2, "from form": 3, "to form": 1, "moves": ["Si goes 2.1 Å, from off the sites to Si's site", "Pd goes 1.92 Å, from Si's site to off the sites"], "saddle, eV": {"r²SCAN": 0.69, "PBEsol": 0.77, "RPBE": 0.71}, "r²SCAN Vineyard prefactor from form 1, THz": 20.0}, {"hop": 3, "from form": 1, "to form": 3, "moves": ["Si goes 2.11 Å, from Si's site to off the sites", "Pd goes 1.94 Å, from off the sites to Si's site"], "saddle, eV": {"r²SCAN": 0.7, "PBEsol": 0.77, "RPBE": 0.73}, "r²SCAN Vineyard prefactor from form 1, THz": 16.0}, {"hop": 4, "from form": 1, "to form": 2, "moves": ["Pd goes 3.21 Å"], "saddle, eV": {"r²SCAN": 0.75, "PBEsol": 0.86, "RPBE": 0.64}, "r²SCAN Vineyard prefactor from form 1, THz": 4.4}, {"hop": 5, "from form": 2, "to form": 1, "moves": ["Pd goes 3.49 Å"], "saddle, eV": {"r²SCAN": 0.79, "PBEsol": 0.84, "RPBE": 0.77}, "r²SCAN Vineyard prefactor from form 1, THz": 10.0}, {"hop": 6, "from form": 2, "to form": 1, "moves": ["Pd goes 3.75 Å"], "saddle, eV": {"r²SCAN": 0.84, "PBEsol": 0.94, "RPBE": 0.75}, "r²SCAN Vineyard prefactor from form 1, THz": 4.8, "note": "To within 0.15 Å, its saddle is also that of hop 7, and they share its rate in the diffusion."}, {"hop": 7, "from form": 1, "to form": 1, "moves": ["Pd goes 3.53 Å"], "saddle, eV": {"r²SCAN": 0.84, "PBEsol": 0.94, "RPBE": 0.75}, "r²SCAN Vineyard prefactor from form 1, THz": 4.8, "note": "To within 0.15 Å, its saddle is also that of hop 6, and they share its rate in the diffusion."}], "directions": {"along [100]": {"the hops in one period of r²SCAN's route, each in some orientation and sense": [5, 4], "limiting hop": {"r²SCAN": 5, "PBEsol": 5, "RPBE": 6}, "migration barrier, eV": {"r²SCAN": 0.79, "PBEsol": 0.84, "RPBE": 0.75, "spread": "0.09 eV, or 12% of their mean size"}, "activation energy, with its formation, eV": {"r²SCAN": 2.02, "PBEsol": 2.06, "RPBE": 1.7, "spread": "0.36 eV, or 19% of their mean size"}, "rates": {"r²SCAN unstable mode, i THz": 0.9, "r²SCAN Vineyard prefactor from form 1, in the fixed cell, THz": 10.0, "prefactor in a method with another limiting hop or lowest form, from r²SCAN's vibrations of those, as used, THz": {"PBEsol": 6.5, "RPBE": 4.8}, "log10 of the passages over one such saddle each way, per second, over the number of defects in the lowest form": {"100 °C": {"r²SCAN": 2.3, "PBEsol": 1.4, "RPBE": 2.6, "spread": 1.2}, "300 °C": {"r²SCAN": 6.1, "PBEsol": 5.4, "RPBE": 6.1, "spread": 0.7}, "400 °C": {"r²SCAN": 7.1, "PBEsol": 6.5, "RPBE": 7.1, "spread": 0.6}}}, "log10 of the defect's own diffusion coefficient at 300 °C, in cm²/s": {"r²SCAN": -8.8, "PBEsol": -9.2, "RPBE": -8.2}, "log10 of δD, in cm³/s": {"100 °C": {"r²SCAN": -36.3, "PBEsol": -37.0, "RPBE": -32.1, "spread": 4.9}, "300 °C": {"r²SCAN": -26.8, "PBEsol": -27.3, "RPBE": -24.1, "spread": 3.2}, "400 °C": {"r²SCAN": -24.2, "PBEsol": -24.6, "RPBE": -21.8, "spread": 2.8}}, "limiting saddle, in r²SCAN": {"moving atoms": [{"element": "Pd", "off the straight line": 0.43, "neighbours": {"Si": "1 at 2.31", "Pd": "1 at 2.68, 1 at 2.71"}, "Bader charge": -0.23}], "structure": {"elements, in order": "Si24Pd16Si32Pd33", "positions": [[12.1487, -2.3678, 6.5], [12.9757, -5.8851, 6.5], [15.7673, -0.7496, 7.5688], [14.9403, -4.267, 7.5688], [12.1487, -0.6758, 9.5066], [12.9757, -4.1931, 9.5066], [17.7319, -2.3678, 6.5], [7.3925, 1.1495, 6.5], [10.1841, 6.285, 7.5688], [9.3571, 2.7677, 7.5688], [17.7319, -0.6758, 9.5066], [7.3925, 2.8415, 9.5066], [12.1487, 4.6669, 6.5], [12.9757, 1.1495, 6.5], [4.6009, -0.7496, 7.5688], [14.9403, 2.7677, 7.5688], [12.1487, 6.3589, 9.5066], [12.9757, 2.8415, 9.5066], [6.5655, -2.3678, 6.5], [18.5589, 1.1495, 6.5], [10.1841, -0.7496, 7.5688], [9.3571, -4.267, 7.5688], [6.5655, -0.6758, 9.5066], [7.3925, -4.1931, 9.5066], [13.9415, -2.1566, 8.3606], [11.1829, -5.6739, 8.3606], [11.1499, -2.7862, 8.7149], [2.8081, 0.7311, 8.7149], [8.3583, 4.8781, 8.3606], [5.5997, 1.3607, 8.3606], [16.7331, -2.7862, 8.7149], [8.3913, 0.7311, 8.7149], [13.9415, 4.8781, 8.3606], [11.1829, 1.3607, 8.3606], [11.1499, 4.2485, 8.7149], [13.9745, 0.7311, 8.7149], [8.3583, -2.1566, 8.3606], [16.7661, 1.3607, 8.3606], [5.5667, -2.7862, 8.7149], [19.5577, 0.7311, 8.7149], [4.5985, 0.8262, 10.5784], [14.9538, -2.6783, 10.5733], [12.1253, -6.1335, 12.447], [12.9532, -2.6192, 12.4683], [4.6183, 2.3349, 13.6202], [14.9539, -1.1627, 13.6416], [12.2551, -4.7361, 15.4392], [13.0186, -1.198, 15.3539], [10.1761, 0.8369, 10.5885], [9.3555, 4.3475, 10.5873], [6.5836, 0.8942, 12.5018], [7.3718, 4.4106, 12.4968], [10.1536, 2.3284, 13.6941], [9.3664, 5.8344, 13.6826], [6.4472, 2.3257, 15.4187], [18.5907, -1.1928, 15.3423], [15.7652, 0.8391, 10.5837], [14.9433, 4.3544, 10.5873], [12.1647, 0.8961, 12.4932], [12.952, 4.4022, 12.4875], [15.7585, 2.323, 13.6731], [3.7945, -1.2442, 13.6472], [12.1074, 2.3334, 15.3537], [13.0386, 5.8737, 15.351], [10.174, -6.191, 10.5855], [9.3607, -2.676, 10.5914], [17.7557, 0.8992, 12.4838], [7.3884, -2.625, 12.4821], [10.2155, -4.714, 13.7368], [9.3767, -1.1893, 13.6933], [17.7083, 2.3213, 15.3465], [7.4239, -1.1924, 15.3449], [13.9277, -0.5891, 11.3701], [11.1907, -4.0911, 11.4064], [11.1299, -1.2045, 11.7142], [13.9927, -4.7157, 11.6713], [2.748, 0.8657, 14.1235], [11.2509, -2.6217, 14.3283], [11.1922, -6.8189, 14.5498], [13.9972, -3.2722, 14.5009], [19.5107, -0.5898, 11.386], [5.6245, 2.9218, 11.3438], [16.72, -1.2107, 11.7004], [8.4071, 2.3057, 11.7132], [8.2877, 0.9095, 14.3269], [16.8025, -2.591, 14.3036], [5.5632, 0.204, 14.5586], [8.3367, 3.7131, 14.5706], [2.761, -0.5868, 11.3948], [11.1918, 2.9251, 11.3926], [11.1277, 5.8148, 11.6896], [13.9864, 2.2995, 11.696], [13.8931, 0.9168, 14.3096], [11.232, 4.4312, 14.3015], [11.1761, 0.2065, 14.5555], [13.9523, 3.7205, 14.5562], [8.3436, -0.5848, 11.395], [16.7779, 2.9301, 11.3835], [5.5568, -1.2166, 11.6966], [8.4049, -4.7284, 11.695], [19.4911, 0.9123, 14.2992], [5.6642, -2.613, 14.2915], [16.7627, 0.2106, 14.5439], [8.3814, -3.3151, 14.5476], [3.1008, 1.9881, 16.5302]]}}}, "across [100]": {"the hops in one period of r²SCAN's route, each in some orientation and sense": [3, 2, 3, 2], "limiting hop": {"r²SCAN": 3, "PBEsol": 3, "RPBE": 4}, "migration barrier, eV": {"r²SCAN": 0.7, "PBEsol": 0.77, "RPBE": 0.64, "spread": "0.13 eV, or 18% of their mean size"}, "activation energy, with its formation, eV": {"r²SCAN": 1.93, "PBEsol": 2.0, "RPBE": 1.6, "spread": "0.40 eV, or 22% of their mean size"}, "rates": {"r²SCAN unstable mode, i THz": 1.3, "r²SCAN Vineyard prefactor from form 1, in the fixed cell, THz": 16.0, "prefactor in a method with another limiting hop or lowest form, from r²SCAN's vibrations of those, as used, THz": {"PBEsol": 10.0, "RPBE": 4.4}, "log10 of the passages over one such saddle each way, per second, over the number of defects in the lowest form": {"100 °C": {"r²SCAN": 3.8, "PBEsol": 2.6, "RPBE": 3.9, "spread": 1.3}, "300 °C": {"r²SCAN": 7.1, "PBEsol": 6.2, "RPBE": 7.0, "spread": 0.9}, "400 °C": {"r²SCAN": 8.0, "PBEsol": 7.2, "RPBE": 7.8, "spread": 0.8}}}, "log10 of the defect's own diffusion coefficient at 300 °C, in cm²/s": {"r²SCAN": -8.3, "PBEsol": -8.9, "RPBE": -7.8}, "log10 of δD, in cm³/s": {"100 °C": {"r²SCAN": -35.4, "PBEsol": -36.4, "RPBE": -31.4, "spread": 5.0}, "300 °C": {"r²SCAN": -26.3, "PBEsol": -26.9, "RPBE": -23.7, "spread": 3.2}, "400 °C": {"r²SCAN": -23.8, "PBEsol": -24.3, "RPBE": -21.6, "spread": 2.7}}, "limiting saddle, in r²SCAN": {"moving atoms": [{"element": "Si", "off the straight line": 0.07, "neighbours": {"Pd": "1 at 2.26, 2 at 2.57, 1 at 2.60, 1 at 2.92", "Si": "1 at 2.43"}, "Bader charge": 0.62}, {"element": "Pd", "off the straight line": 0.12, "neighbours": {"Si": "1 at 2.26, 1 at 2.96", "Pd": "1 at 2.71, 1 at 2.74, 1 at 2.90"}, "Bader charge": -0.32}], "structure": {"elements, in order": "Si24Pd16Si32Pd33", "positions": [[12.1487, -2.3678, 6.5], [12.9757, -5.8851, 6.5], [15.7673, -0.7496, 7.5688], [14.9403, -4.267, 7.5688], [12.1487, -0.6758, 9.5066], [12.9757, -4.1931, 9.5066], [17.7319, -2.3678, 6.5], [7.3925, 1.1495, 6.5], [10.1841, 6.285, 7.5688], [9.3571, 2.7677, 7.5688], [17.7319, -0.6758, 9.5066], [7.3925, 2.8415, 9.5066], [12.1487, 4.6669, 6.5], [12.9757, 1.1495, 6.5], [4.6009, -0.7496, 7.5688], [14.9403, 2.7677, 7.5688], [12.1487, 6.3589, 9.5066], [12.9757, 2.8415, 9.5066], [6.5655, -2.3678, 6.5], [18.5589, 1.1495, 6.5], [10.1841, -0.7496, 7.5688], [9.3571, -4.267, 7.5688], [6.5655, -0.6758, 9.5066], [7.3925, -4.1931, 9.5066], [13.9415, -2.1566, 8.3606], [11.1829, -5.6739, 8.3606], [11.1499, -2.7862, 8.7149], [2.8081, 0.7311, 8.7149], [8.3583, 4.8781, 8.3606], [5.5997, 1.3607, 8.3606], [16.7331, -2.7862, 8.7149], [8.3913, 0.7311, 8.7149], [13.9415, 4.8781, 8.3606], [11.1829, 1.3607, 8.3606], [11.1499, 4.2485, 8.7149], [13.9745, 0.7311, 8.7149], [8.3583, -2.1566, 8.3606], [16.7661, 1.3607, 8.3606], [5.5667, -2.7862, 8.7149], [19.5577, 0.7311, 8.7149], [4.6013, 0.8248, 10.5906], [14.9397, -2.681, 10.5832], [12.1531, -6.1298, 12.475], [12.9148, -2.6572, 12.5232], [4.6201, 2.3328, 13.6437], [14.9415, -1.2038, 13.6974], [10.3205, -4.6476, 15.8189], [12.9426, -1.2943, 15.2867], [10.1837, 0.8245, 10.59], [9.3685, 4.3388, 10.5845], [6.586, 0.8991, 12.4847], [7.3662, 4.4042, 12.4876], [10.1811, 2.3395, 13.6849], [9.3282, 5.8295, 13.658], [6.5251, 2.3282, 15.349], [18.5785, -1.1878, 15.3574], [15.7537, 0.8281, 10.5944], [14.948, 4.3547, 10.5962], [12.1666, 0.8908, 12.5], [12.9624, 4.3971, 12.5113], [15.7259, 2.3333, 13.6871], [3.8113, -1.2256, 13.6934], [12.1079, 2.3466, 15.3272], [12.9137, 6.0745, 15.3223], [10.1671, -6.2417, 10.5536], [9.3531, -2.6732, 10.5762], [17.7331, 0.8899, 12.5037], [7.3955, -2.6396, 12.5393], [10.1413, -4.7029, 13.3946], [9.361, -1.2062, 13.6937], [17.62, 2.3277, 15.436], [7.4343, -1.1988, 15.3699], [13.9188, -0.6059, 11.4014], [11.1928, -4.1112, 11.2695], [11.1349, -1.2267, 11.7396], [13.9893, -4.7102, 11.6787], [2.7784, 0.8573, 14.1082], [11.1356, -2.6635, 14.3937], [11.0187, -6.7774, 14.4928], [13.9658, -3.3145, 14.5163], [19.5005, -0.6071, 11.367], [5.6247, 2.9281, 11.3561], [16.7085, -1.2141, 11.7015], [8.4218, 2.3015, 11.7111], [8.323, 0.9062, 14.3126], [16.8283, -2.5949, 14.2988], [5.6171, 0.1973, 14.5492], [8.373, 3.7219, 14.5545], [2.7675, -0.5907, 11.4238], [11.2059, 2.9243, 11.3841], [11.1368, 5.8193, 11.7023], [13.9851, 2.2934, 11.7094], [13.8813, 0.9049, 14.3368], [11.2434, 4.4642, 14.331], [11.1658, 0.2047, 14.5573], [13.9491, 3.7696, 14.601], [8.3535, -0.5999, 11.3896], [16.767, 2.919, 11.3967], [5.5674, -1.2223, 11.7037], [8.3851, -4.7469, 11.6827], [19.4488, 0.9262, 14.3289], [5.6802, -2.6229, 14.3103], [16.7391, 0.2151, 14.5637], [8.4012, -3.3367, 14.7248], [1.3221, 1.8498, 16.1616]]}}}}, "for reference, copper's adatom on (111), calculated alike": {"migration barrier, eV": {"r²SCAN": 0.05, "PBEsol": 0.05, "RPBE": 0.05}, "activation energy, with its formation, eV": {"r²SCAN": 0.94, "PBEsol": 0.99, "RPBE": 0.75}}, "doubts": ["Some of these results are doubtful; see the notes after them."], "notes_on_the_results": {"doubts": ["In r²SCAN the Si adatom on (011) forms for under 0.15 eV, so in equilibrium this face wouldn't stay as it was cut."]}, "run_times": ["r²SCAN relaxation of the crystal, and its stresses in each functional, in the DFT code (8 atoms): 150 s on 16 vCPUs (AMD EPYC).", "r²SCAN relaxation of the clean face in the DFT code (26 atoms): 40 s on 16 vCPUs (AMD EPYC).", "r²SCAN relaxation, 2 runs (104 to 105 atoms): 10 to 14 s each on one H100.", "r²SCAN single point, with a search for lower electronic states, in the DFT code (104 atoms): 28 s on one H100.", "PBEsol single point, with a search for lower electronic states, in the DFT code, 11 runs (104 to 105 atoms): 177 to 716 s each on 16 vCPUs (AMD EPYC, Intel Xeon, Intel Xeon 6975P-C, Intel Xeon Platinum 8259CL).", "RPBE single point, with a search for lower electronic states, in the DFT code, 11 runs (104 to 105 atoms): 205 to 467 s each on 16 vCPUs (AMD EPYC, AMD EPYC 9755, Intel Xeon, Intel Xeon 6975P-C, Intel Xeon Platinum 8488C).", "r²SCAN vibrations in the DFT code (104 atoms): 1,915 s on 16 vCPUs (AMD EPYC).", "search for forms and paths on a learned potential, 2 runs (105 atoms): 281 to 758 s each on 16 vCPUs (AMD EPYC, Intel Xeon).", "r²SCAN single points on proposed structures in the DFT code, 5 runs (105 atoms): 9 to 22 s each on one H100.", "r²SCAN relaxation, 5 runs (105 atoms): 82 to 137 s each on 16 vCPUs (AMD EPYC 9755, Intel Xeon, Intel Xeon 6975P-C, Intel Xeon Platinum 8488C).", "r²SCAN climbing-image elastic band in the DFT code, 9 runs (105 atoms): 22 to 45 s each on one H100.", "r²SCAN climbing-image elastic band in the DFT code, 4 runs (105 atoms): 454 to 1,081 s each on 16 vCPUs (AMD EPYC 9R45, Intel Xeon).", "r²SCAN single point, with a search for lower electronic states, in the DFT code, 10 runs (105 atoms): 420 to 1,376 s each on 16 vCPUs (AMD EPYC, Intel Xeon, Intel Xeon 6975P-C, Intel Xeon Platinum 8488C).", "r²SCAN vibrations, for some of the atoms, in the DFT code, 18 runs (105 atoms): 2,358 to 6,874 s each on 16 vCPUs (AMD EPYC, AMD EPYC 9755, AMD EPYC 9R45, Intel Xeon, Intel Xeon 6975P-C).", "r²SCAN vibrations, for some of the atoms, in the DFT code, 2 runs (105 atoms): 103 to 112 s each on one H100."]}